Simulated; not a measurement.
{"formula": "Ba2Pd3PtAs4", "space_group": "P-4m2", "property": "plasma frequency and Fermi velocity", "method": {"name": "r²SCAN", "program": "The DFT code and BoltzTraP2 26.3.1", "known_error": "In our tests on 28 metals, its plasma frequencies missed the measured ones by 13% in the median and were mostly too high, most of all in the magnets Fe and FeSn, at 1.7 and 2.6 times the measured."}, "notes": ["BoltzTraP2 interpolated the bands from 1560 irreducible k-points. The sums over the Fermi surface are at 300 K, without spin–orbit coupling. The plasma frequency is Drude's, unscreened. All electrons are taken to have one mean free path λ, which isn't calculated. Correlations that make electrons heavier are left out."], "values": {"plasma_frequency_eV": 4.13, "rms_fermi_velocity_1e5_m_per_s": 4.91, "resistivity_times_mean_free_path_1e-16_ohm_m2": 16.4, "lowest_plasma_frequency_eV": 1.16, "highest_plasma_frequency_eV": 4.99, "resistivity_times_mean_free_path_along_best_axis_1e-16_ohm_m2": 11.3, "resistivity_times_mean_free_path_along_worst_axis_1e-16_ohm_m2": 144}, "structure": {"cell": {"a": 4.562, "c": 10.177}, "sites": [["Ba", "2g", 0, 0.5, 0.2526], ["Pd", "1a", 0, 0, 0], ["Pd", "2g", 0, 0.5, 0.6156], ["Pt", "1b", 0.5, 0.5, 0], ["As", "1c", 0.5, 0.5, 0.5], ["As", "1d", 0, 0, 0.5], ["As", "2g", 0, 0.5, 0.8783]], "relaxed_in": "r²SCAN", "starting_structure": "a calculated one from the Alexandria database"}, "ground_state": {"method": "r²SCAN", "program": "dft", "energy_above_hull_meV_per_atom": 48, "magnetic_order": "none"}, "notes_on_the_results": {"notes": ["The plasma frequency is 4.99 eV in the ab plane and 1.16 along c, with a root mean square of 4.13. On their own k-mesh, these sums have 0.57 states per eV and atom at the Fermi level.", "The resistivity times λ is 11.3 × 10⁻¹⁶ Ω m² in the ab plane and 144 along c, with a harmonic mean of 16.4."]}, "run_times": {"this_property": ["r²SCAN single point with band energies (10 atoms, 216 k-points, bands at 50 k-points): 35 s on 4 vCPUs (AMD EPYC).", "r²SCAN single point with band energies, 9 runs (10 atoms, 216 k-points): from 14 s (bands at 105 k-points) to 40 s (bands at 320 k-points) on 16 vCPUs (AMD EPYC), summing to 5.0 min.", "BoltzTraP2, band interpolation and Boltzmann transport, 5 runs (10 atoms, 5 bands): from 3 s (50 irreducible k-points) to 17 s (1,560 irreducible k-points) on 4 vCPUs (Intel Xeon), summing to 36 s.", "Together these used 85 vCPU-minutes."]}}